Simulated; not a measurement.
{"formula": "Mn2Pt2O7", "space_group": "Fd-3m", "property": "relaxed structure and formation energy", "method": {"name": "r²SCAN+U (U = 1.7 eV on Mn)", "program": "our DFT code", "known_error": "On oxides and halides with a U in our tests, it missed measured formation enthalpies by 0.03 eV per atom and volumes by 1% on average. Its competing phases and elements may have used any of our builds. Put on one zero, their energies agreed within 0.13 meV per atom in nine of ten, but about one magnetic run in fifty ended in another state."}, "notes": ["A learned potential took the relaxation's first steps, and DFT finished it. No distortion of lower symmetry was looked for, except any that an order of spins or orbitals brings, so the crystal may be unstable against one.", "The values with spin–orbit coupling rest on a further run, with no atom moved and the spins started along c. All the others leave it out. In our tests on six compounds, our DFT code and VASP differed by 0.01 eV per atom on average in the coupling's effect on the formation energy.", "The hull is built from a list of measured and predicted phases of these elements, in the same method. Most of those were relaxed by a learned potential and then loosely by DFT, which in a few left the potential's cell as it was.", "The energies of the metals with a U, and of O₂, F₂ and Cl₂, each have a shift that is fitted to measured formation enthalpies.", "The states at the Fermi level are averaged over about 0.1 eV.", "A label such as O1 counts that element's sites, in the structure's order.", "The formation energy is relative to Mn's fitted energy, fcc Pt and O₂'s fitted energy.", "Our list of phases has no other structure of this formula, so none was compared.", "r²SCAN+U can choose the wrong magnetic order, or give one to a crystal that really has none."], "caution": "Some of these results are doubtful; see the notes after them.", "structure": {"origin_choice": 2, "cell": {"a": 9.798}, "sites": [["Mn", "16c", 0, 0, 0], ["Pt", "16d", 0.5, 0.5, 0.5], ["O", "8a", 0.125, 0.125, 0.125], ["O", "48f", 0.4038, 0.125, 0.125]], "relaxed_in": "r²SCAN+U (U = 1.7 eV on Mn)", "before_relaxation": {"source": "a calculated one from the Alexandria database", "space_group": "Fd-3m", "origin_choice": 2, "cell": {"a": 9.951}, "sites": [["Mn", "16c", 0, 0, 0], ["Pt", "16d", 0.5, 0.5, 0.5], ["O", "8a", 0.125, 0.125, 0.125], ["O", "48f", 0.4045, 0.125, 0.125]]}}, "values": {"formation_energy_eV_per_atom": -1.263, "energy_above_hull_meV_per_atom": 58, "band_gap_eV": 0.0, "states_at_fermi_level_per_eV_per_atom": 0.25, "unenhanced_sommerfeld_coefficient_mJ_per_K2_per_mol_of_atoms": 0.6, "density_g_per_cm3": 8.64, "volume_Å3_per_atom": 10.69, "magnetic_order": "ferromagnetic", "kind_of_order_is_decided_in_this_method": true, "net_moment_μB_per_formula_unit": 8.0, "formation_energy_with_spin_orbit_eV_per_atom": -1.276, "band_gap_with_spin_orbit_eV": 0.0, "states_at_fermi_level_with_spin_orbit_per_eV_per_atom": 0.29, "dimensions_of_bonding": 3, "is_polar": false, "nearest_neighbours_Å": {"Pt–O": 1.97, "Mn–O": 2.12}, "neighbours": {"Mn": "8 O (2 at 2.12 and 6 at 2.30 Å) [MnO₈ cube]", "Pt": "6 O at 1.97 Å [PtO₆ octahedron, angles 78 to 102°]", "O1": "4 Mn at 2.12 Å", "O2": "2 Pt at 1.97 Å (123° apart) and 2 Mn at 2.30 Å"}, "shortest_distances_of_other_pairs_Å": {"Mn–Mn": 3.46, "Mn–Pt": 3.46, "Pt–Pt": 3.46}, "lowest_mixture_of_other_formulas": [{"formula": "MnPt3O6", "space_group": "Cmmm", "share_of_atoms": 0.455, "formation_energy_eV_per_atom": -1.038, "structure_is_from": "the Materials Project"}, {"formula": "MnO2", "space_group": "P4_2/mnm", "share_of_atoms": 0.409, "formation_energy_eV_per_atom": -1.836, "structure_is_from": "the Materials Project"}, {"formula": "PtO2", "space_group": "Pnnm", "share_of_atoms": 0.136, "formation_energy_eV_per_atom": -0.724, "structure_is_from": "the Materials Project"}], "energy_above_that_mixture_meV_per_atom": 58}, "notes_on_the_results": {"notes": ["Through its 8 O, Mn shares edges with 6 Mn and 6 Pt. Through its 6 O, Pt shares edges with 6 Mn, and corners with 6 Pt (Pt–O–Pt 123°).", "The Mn ions lie on a symmetry axis and, by a rough count from the net moment, may have their d level partly filled, and no run started from a Jahn–Teller distortion that alternates from ion to ion. So r²SCAN+U could have missed a gap that needs such a distortion, or an order of the orbitals or charges.", "Occupations of the d shells' natural orbitals, out of 1 for each spin, with U = 1.7 eV on Mn: Mn, majority 0.99 × 2, 0.97 × 2, 0.76 and minority 0.13, 0.08 × 2, 0.03 × 2.", "The electrons with a U may settle in several states, and this is the lowest that a search found in this cell.", "The crystal comes out as a metal with its U, which suits insulators: a U favours moments, and an order of charges or orbitals that would open a gap can be missed."]}, "run_times": {"relaxation_and_ground_state": ["The learned potential PET-OMat, first guess at the structure, which DFT may not use (22 atoms): 10 s on 4 vCPUs (AMD EPYC).", "Our DFT code, r²SCAN+U single point, 7 runs (22 atoms, spin-polarised): from 9 s (3×3×3 k-mesh, light settings) to 17 s (4×4×4 k-mesh) on 4 vCPUs (AMD EPYC), summing to 96 s.", "Our DFT code, r²SCAN+U single point, 12 runs (spin-polarised): from 10 s (22 atoms, 5×5×5 k-mesh, light settings) to 55 s (44 atoms, 256 k-points) on 16 vCPUs (AMD EPYC), summing to 4.4 min.", "Our DFT code, r²SCAN+U search for the lowest filling of the orbitals, 2 runs (22 atoms, 16 k-points, spin-polarised, light settings): 9 to 17 s each on 4 vCPUs (AMD EPYC).", "Our DFT code, r²SCAN+U relaxation, 3 runs (spin-polarised, 5 steps): from 19 s (22 atoms, 6×6×6 k-mesh) to 80 s (44 atoms, 96 k-points) on 16 vCPUs (AMD EPYC), summing to 2.6 min.", "Our DFT code, r²SCAN+U single point with band energies, 2 runs (22 atoms, 8×8×8 k-mesh, spin-polarised): 15 s (bands at 13 k-points) and 26 s (bands at 45 k-points) on 16 vCPUs (AMD EPYC).", "Our DFT code, r²SCAN+U single point with density of states (22 atoms, 5×5×5 k-mesh, 10×10×10 k-mesh for the density of states, spin-polarised): 15 s on 16 vCPUs (AMD EPYC).", "Our DFT code, r²SCAN+U+SOC single point with density of states (22 atoms, 5×5×5 k-mesh, 10×10×10 k-mesh for the density of states): 76 s on 16 vCPUs (AMD EPYC).", "Together these used 2.6 vCPU-hours."]}}